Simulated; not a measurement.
{"formula": "ScZrAu", "space_group": "Pnma", "property": "Mössbauer parameters", "of": {"nucleus": "197Au"}, "method": {"name": "r²SCAN", "program": "dft", "known_error": "Those of linear gold(I) were 11 to 38% too small, and those of square-planar gold(III) up to 1.9 mm/s off, most of all where the measured one is near zero."}, "notes": ["Spin–orbit coupling is left out, which can move the gradients at and beside Au. In our tests it moved some heavy elements' by next to nothing, and Bi's in Bi₂Se₃ by over half.", "Where the asymmetry is near 1, the signs and Vzz's axis say little.", "The line was fitted to shifts from −1.47 to +2.45 mm/s, so one outside that range may be further off."], "structure": {"cell": {"a": 6.586, "b": 4.71, "c": 8.266}, "sites": [["Sc", "4c", 0.0114, 0.25, 0.195], ["Zr", "4c", 0.1743, 0.25, 0.5822], ["Au", "4c", 0.252, 0.25, 0.9085]], "relaxed_in": "r²SCAN", "starting_structure": "a calculated one from the Alexandria database"}, "values": {"sites": {"Au": {"isomer_shift_mm_per_s": null, "quadrupole_splitting_mm_per_s": 1.11, "Vzz_1e21_V_per_m2": 9.3, "asymmetry": 0.89, "Vzz_axis": "at 56° to its shortest bond (to Zr)"}}}, "ground_state": {"method": "r²SCAN", "program": "dft", "energy_above_hull_meV_per_atom": 57, "magnetic_order": "none"}, "notes_on_the_results": {"notes": ["The parameters are for atoms at rest. Velocities are for the γ ray of 77.3 keV. The splitting has the sign of eQVzz, for the ground level's tabulated quadrupole moment Q of +547 mb (Stone, IAEA, INDC(NDS)-0833, 2021).", "At Au the isomer shift comes out as +6.42 mm/s.", "By Löwdin's projections in the DFT code, Au's d orbitals hold 9.43 electrons, and dxy + dx²−y² − (dxz + dyz)/2 − dz² is −0.01, with z along the axis of Vzz. These counts move charge from anions to cations, so they compare only between sites with like neighbours, and to about 0.03 electron. A positive imbalance makes Vzz more positive, but uneven p orbitals, which aren't counted, often outweigh it.", "The isomer shift is against a source in Pt, from the density at the nucleus by a straight line that is fitted to the measured shifts of 12 sites. It misses those by nearly a fifth of their range, so the shift isn't given as a value."]}, "run_times": {"this_property": ["r²SCAN single point with electric field gradients (12 atoms, 756 k-points): 60 s on 4 vCPUs (Intel Xeon).", "r²SCAN single point with electric field gradients on a coarser k-mesh as a check (12 atoms, 360 k-points): 89 s on 4 vCPUs (Intel Xeon).", "r²SCAN single point (12 atoms, 360 k-points): 19 s on 16 vCPUs (Intel Xeon).", "Together these used 15 vCPU-minutes."]}}